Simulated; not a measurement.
{"formula": "C6H2Cl4InN2S4", "space_group": "Cmcm", "property": "orbital make-up of the electronic states", "method": {"name": "r²SCAN+rVV10, with Löwdin's projections of the states", "program": "our DFT code", "known_error": "In our tests on 61 crystals, our DFT code and VASP agreed within 0.05 eV on a centre and 1 point on a share nine times in ten, but another choice of orbitals often changes a share by 10 to 60% of itself, and typically moves a centre by 0.1 eV, or by 0.3 for an early metal's d and 0.7 for a metal's p."}, "notes": ["Our DFT code projects the states on free atoms' orbitals, made orthogonal by Löwdin's method, and our own script averages over energy, so counts and shares are approximate.", "A shell's centre is the mean energy of the middle 80% of its filled states, over all its element's atoms, and its marks are the means around their 10% and 90% points. Its count includes its share of the bonds, so a formally empty shell has one too.", "Energies are from the valence-band top, and states are counted down to −12 eV, or −17 for In 5s. A shell may have gaps between its marks, so its centre is a mean and needn't be a level. Weight in a distant band can pull a mark far out, and the centre too.", "The shares of the highest filled and the lowest empty state are means over any states that are degenerate with them. Those within 0.3 eV can differ, since a flatter band nearby can outweigh that state.", "The rest of the states lies in shells that aren't named, such as most elements' outer s, or in no orbital, as between the atoms.", "These states are calculated without spin–orbit coupling, which would split In 5p.", "The remaining notes are on the crystal's structure and ground state.", "r²SCAN+rVV10 can choose the wrong magnetic order, or give one to a crystal that really has none."], "caution": "Some of these results are doubtful; see the notes after them.", "values": {"filled_shells": {"In 5s": {"electrons_per_atom": 0.8, "centre_eV": -7.63, "lower_mark_eV": -15.3, "upper_mark_eV": -4.8}, "In 5p": {"electrons_per_atom": 0.8, "centre_eV": -4.12, "lower_mark_eV": -6.3, "upper_mark_eV": -2.8}, "C 2p": {"electrons_per_atom": 2.6, "centre_eV": -6.26, "lower_mark_eV": -10.8, "upper_mark_eV": -2.4}, "N 2p": {"electrons_per_atom": 3.5, "centre_eV": -5.45, "lower_mark_eV": -9.3, "upper_mark_eV": -2.3}, "H 1s": {"electrons_per_atom": 0.7, "centre_eV": -7.07, "lower_mark_eV": -10.8, "upper_mark_eV": -4.5}, "S 3p": {"electrons_per_atom": 3.3, "centre_eV": -5.07, "lower_mark_eV": -9.0, "upper_mark_eV": -1.8}, "Cl 3p": {"electrons_per_atom": 5.5, "centre_eV": -2.45, "lower_mark_eV": -4.3, "upper_mark_eV": -1.8}}, "shares_within_0.3_eV_of_the_valence_band_top_percent": {"S 3p": 47, "N 2p": 35, "C 2p": 12, "Cl 3p": 3, "the rest": 3}, "shares_within_0.3_eV_of_the_conduction_band_bottom_percent": {"S 3p": 46, "N 2p": 34, "C 2p": 14, "Cl 3p": 2, "the rest": 4}, "shares_of_the_highest_filled_state_percent": {"S 3p": 47, "N 2p": 35, "C 2p": 12, "Cl 3p": 3, "the rest": 3}, "shares_of_the_lowest_empty_state_percent": {"S 3p": 47, "N 2p": 33, "C 2p": 13, "Cl 3p": 2, "the rest": 4}}, "structure": {"cell": {"a": 8.892, "b": 10.443, "c": 13.777}, "sites": [["In", "4c", 0, 0.0183, 0.25], ["C", "8e", 0.3383, 0, 0], ["C", "16h", 0.08, 0.4047, 0.0464], ["N", "8f", 0, 0.209, 0.1418], ["H", "8e", 0.2164, 0, 0], ["S", "16h", 0.1568, 0.2785, 0.1097], ["Cl", "8f", 0, 0.1221, 0.6066], ["Cl", "8g", 0.23, 0.5582, 0.25]], "relaxed_in": "r²SCAN+rVV10", "starting_structure": "a measured one from the Crystallography Open Database"}, "ground_state": {"method": "r²SCAN+rVV10", "program": "our DFT code", "energy_above_hull_meV_per_atom": 249, "magnetic_order": "antiferromagnetic"}, "notes_on_the_results": {"notes": ["What a shell has below the lowest energy that is counted, as in the 2s bands of N, O and F, is left out, so its count can be short. That limit may run through a band here, so the marks and centres of C 2p and H 1s may depend on it.", "The remaining notes are on the crystal's structure and ground state.", "In r²SCAN+rVV10, a gap as narrow as this crystal's is often half the real one, or less."]}, "run_times": {"this_property": ["Our DFT code, r²SCAN+rVV10 single point with density of states (76 atoms, 36 k-points, 168-point k-mesh for the density of states, spin-polarised): 9.1 min on 16 vCPUs (AMD EPYC)."]}}